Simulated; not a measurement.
{"formula": "Cs2Cd3Te4", "space_group": "Ibam", "property": "relaxed structure and ground state", "method": {"name": "r²SCAN+D3", "program": "dft", "in_general": "The crystal is relaxed with density functional theory in a plane-wave PAW code, using r²SCAN+D3, with spin. That is r²SCAN, a meta-GGA functional, with the D3(BJ) correction for dispersion forces. DFT starts from a learned potential's guess (PET-MAD or PET-OMat) where that lies near the starting structure, and from the starting structure too where the guess goes far. A few collinear magnetic orders are tried wherever a moment survives, and the relaxation keeps the starting symmetry unless such an order lowers it. All this is at 0 K, for perfectly ordered crystals, without zero-point energy, spin–orbit coupling or a Hubbard U. D3 adds an attraction between pairs of atoms, whose strength goes by their elements and their numbers of neighbours. It is used with Becke–Johnson damping and without its three-body term. D4 has one, but its pair terms differ too, since they depend on charges and have other fitted numbers. In the binding between layers, chains or molecules, that difference outweighed the triples in about half of 38 crystals that we compared. For some elements the pairs' strength can change abruptly with the number of neighbours, which put steps of up to 75 meV per atom in the energies of their measured crystals as we scaled the cells. Such steps turned up with Cr, Mn, Fe, Co, Ni, Ge, Mo, Tc, Ru, Pd, In, Sn, W, Re, Tl and Pb, though seldom with some of them.", "caveats": ["Spin–orbit coupling, which is left out, may narrow this gap. In our tests on 257 tellurides, pooled over methods from PBE and r²SCAN to hybrids and G₀W₀, it took 0.2 eV off the gap in the median, and up to 0.6."]}, "structure": {"cell": {"a": 6.729, "b": 13.132, "c": 15.548}, "sites": [["Cs", "8j", 0.2305, 0.378, 0], ["Cd", "4a", 0, 0, 0.25], ["Cd", "8g", 0, 0.2723, 0.25], ["Te", "16k", 0.2262, 0.8698, 0.359]], "relaxed_in": "r²SCAN+D3", "starting_structure": "a measured one from the Crystallography Open Database", "before_relaxation": {"space_group": "Ibam", "cell": {"a": 6.667, "b": 13.01, "c": 15.39}, "sites": [["Cs", "8j", 0.2312, 0.378, 0], ["Cd", "4a", 0, 0, 0.25], ["Cd", "8g", 0, 0.2719, 0.25], ["Te", "16k", 0.2264, 0.8697, 0.3593]]}}, "values": {"volume_Å3_per_atom": 38.17, "density_g_per_cm3": 5.38, "formation_energy_eV_per_atom": -0.871, "band_gap_eV": 2.23, "least_direct_gap_eV": 2.23, "magnetic_order": "none"}, "measured": ["Measured at an unlisted temperature: a = 6.667 Å, b = 13.010 Å and c = 15.390 Å (Narducci and Ibers, Journal of Alloys and Compounds 306, 170, 2000; COD 1521662). The relaxed volume is 2.9% larger. In the measured cell, the relaxed fractional coordinates put every atom within 0.01 Å of its measured place."], "notes_on_the_results": {"notes": ["Relaxed Cs₂Cd₃Te₄: space group Ibam, 18 atoms in the primitive cell, 38.17 Å³ per atom, 5.38 g/cm³", "Neighbours: Cs has 8 Te at 3.92 to 4.04 Å [CsTe₈ cube]. Cd1 has 4 Te at 2.85 Å [CdTe₄ tetrahedron, angles 106 to 115°]. Cd2 has 4 Te (2 at 2.81 and 2 at 2.94 Å) and 2 Cd at 3.42 Å [CdTe₄ tetrahedron, angles 101 to 126°]. Te has 3 Cd (1 at 2.81, 1 at 2.85 and 1 at 2.94 Å) and 4 Cs at 3.92 to 4.04 Å.", "Formation energy: −0.871 eV per atom, from bcc Cs (space group Im-3m), hcp Cd (space group P6_3/mmc) and trigonal Te (space group P3_121).", "Magnetism: no moments survive from a start with parallel spins.", "Band gap (r²SCAN+D3): 2.23 eV, direct, at Γ. Spin–orbit coupling, which is left out, may narrow this gap. In our tests on 257 tellurides, pooled over methods from PBE and r²SCAN to hybrids and G₀W₀, it took 0.2 eV off the gap in the median, and up to 0.6."]}, "run_times": {"this_calculation": ["r²SCAN+D3 single point (18 atoms, 24 k-points, spin-polarised): 1.9 min on 4 vCPUs (Intel Xeon).", "r²SCAN+D3 relaxation, 2 runs (18 atoms): 19 s (72 k-points, 2 steps) and 30 s (24 k-points, 6 steps) on 16 vCPUs (Intel Xeon).", "r²SCAN+D3 single point with band energies (18 atoms, 24 k-points, bands at 29 k-points): 9 s on 16 vCPUs (AMD EPYC).", "r²SCAN+D3 single point with band energies (18 atoms, 24 k-points, bands at 4 k-points): 46 s on 4 vCPUs (Intel Xeon).", "s-dftd3, D3 dispersion energies at several volumes (18 atoms): 1 s on 4 vCPUs (Intel Xeon).", "Together these used 26 vCPU-minutes."]}}